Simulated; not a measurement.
{"formula": "Pb2NbO2(SeO3)2Cl", "space_group": "P2_1", "property": "point defect", "of": {"defect": "Bi on Pb's site", "site": ["Pb", "2a", 0.3122, 0.4523, 0.5213]}, "method": {"name": "r²SCAN supercell at one k-point, searched from several starting structures in PBEsol, corrected for its size, and set against HSE06's band edges", "program": "VASP 6.6.1, with our DFT code for the band edges and the permittivity, and pydefect 0.10.1 for the correction"}, "notes": ["Charges from +1 to −1 were calculated, in a supercell of 56 atoms whose images lie 10.2 Å apart. There, at one mean-value k-point, away from Γ, VASP relaxed eleven defect structures with PBEsol, and then, with r²SCAN, the best at each charge that the defect held. A relaxation stops, often at its first step in the second functional, once it is predicted to gain under 4 meV more in the first or 8 meV in the second, and that gain is counted. One that runs out of steps may have up to 50 meV left. The size correction (after Kumagai and Oba) uses a static permittivity of 13 to 29 by axis. Of two sites it is on the one that is lowest at a charge of +1, by 0.21 eV in PBEsol. Its other charges were started only there, and on another site its levels may differ.", "The remaining notes are on the crystal's structure and ground state.", "The gap in r²SCAN is typically 20 to 30% too narrow, by our tests."], "caution": "Some of these results are doubtful; see the notes after them.", "structure": {"cell": {"a": 8.656, "b": 5.429, "c": 10.803, "beta": 112.31}, "sites": [["Pb", "2a", 0.1837, 0, 0.202], ["Pb", "2a", 0.3122, 0.4523, 0.5213], ["Nb", "2a", 0.342, 0.4465, 0.9302], ["Se", "2a", 0.1142, 0.9479, 0.7932], ["Se", "2a", 0.483, 0.4443, 0.2715], ["Cl", "2a", 0.1421, 0.9306, 0.4523], ["O", "2a", 0.0918, 0.3998, 0.2654], ["O", "2a", 0.1262, 0.2184, 0.8807], ["O", "2a", 0.1759, 0.7344, 0.923], ["O", "2a", 0.3185, 0.3815, 0.1267], ["O", "2a", 0.3289, 0.505, 0.7648], ["O", "2a", 0.421, 0.6967, 0.3339], ["O", "2a", 0.4383, 0.2198, 0.3672], ["O", "2a", 0.4695, 0.1415, 0.9637]], "relaxed_in": "r²SCAN", "starting_structure": "a measured one from the Crystallography Open Database"}, "values": {"host_band_gap_eV": 3.59, "stable_charges": [1], "further_charges_may_be_stable": true, "transition_levels": [], "formation_energy_with_fermi_level_at_valence_band_top_eV": {"+1": -1.77}, "formation_energy_with_fermi_level_in_mid_gap_eV": 0.03, "growth_for_these_energies": {"favours_the_defect": "most", "chemical_potentials_from_elements_at_0_K_eV": {"Bi": -1.83, "Pb": -1.96}, "in_equilibrium_with": ["Cl₂ gas at 1000 K and 1 bar", "elemental Se", "solid Pb₃(SeO₃)₂Cl₂ (structure by analogy)", "solid BiNbO₄ from the Materials Project", "solid Bi₂(SeO₃)₃ from the Materials Project"]}}, "ground_state": {"method": "r²SCAN", "program": "our DFT code", "energy_above_hull_meV_per_atom": 0, "magnetic_order": "none"}, "notes_on_the_results": {"notes": ["Aligned by the mean electrostatic potential, HSE06's valence-band top lies 0.47 eV below r²SCAN's, and its conduction-band bottom 0.40 eV above r²SCAN's, whose gap is 2.73 eV with the supercell's settings. These values leave out spin–orbit coupling, which hardly changes the ground state's gap. Unless it is said below, a deep level stays put while those edges move, so its depth changes by that edge's shift.", "It isn't known whether the defect can turn negative.", "At a charge of +1, it has 6 O at 2.27 to 2.70 Å and 2 Cl at 2.81 to 3.05 Å, where Pb had 6 O at 2.50 to 2.86 Å and 2 Cl at 2.94 to 3.15 Å. At a charge of 0 the defect has the localised electron. 70% of its orbital is on one Nb, with 15% in all on two more Nb nearby. The first Nb's 6 bonds to O, of 1.83 to 2.30 Å, lengthen by between 0.03 and 0.15 Å.", "The following capture's numbers are only for information, and aren't settled, since the energy of one of its two charges isn't. At a charge of 0 the defect can capture a hole from the valence-band top, which frees 3.39 eV. The atoms then move, by 1.6 amu^½ Å in mass-weighted distance, and give 1.38 eV to phonons, so the emission peaks at 2.01 eV. Of that relaxation, 0.34 eV is the correction for the cell's size, mostly for the ions' polarisation beyond it. The motion and its forces are only those within the cell. By the forces that set off that motion, the phonons' mean energy is 95 meV, and so the Huang–Rhys factor is 15. That makes the band 0.85 eV wide at half its height in the cold, and 0.88 eV at 300 K. The two states' parabolas cross 0.73 eV up, which is the classical barrier to capture without light. Any error in HSE06's gap passes into these energies.", "Spin–orbit coupling is left out, and could move a level in the 6p shell of Bi by half an eV or more, though hardly one in its 6s shell. At a charge of −1 the extra electrons spread widely from each of the search's usual starting structures that settled in PBEsol, whose conduction band lies too low. So four distorted starting structures were relaxed again at a k-point where that band lies 0.33 eV higher. None gave a settled structure with those electrons localised in the gap. A DX centre isn't ruled out.", "An electron traps itself beside it by 0.20 eV, and in the perfect crystal by 0.17 eV, so the defect hardly binds it, and the energy and levels at a charge of 0 aren't counted.", "These numbers aren't settled, and are only for information. With the Fermi level at the valence-band top, the formation energy came out at 1.62 eV at a charge of 0. A localised carrier's energy is from an orbital of the distorted cell without it, and moves with its band edge from r²SCAN to HSE06. Counted from the valence-band top, the runs put the level (+1/0) at 3.39 eV.", "Cl₂ and O₂ are taken as no richer than at 1000 K and 1 bar, and all else is at 0 K. With the Fermi level less than 1.77 eV above the valence-band top its energy is below zero, so it would form until it had pushed the Fermi level back.", "No charge more positive than +1 was calculated, so this Bi was never pentavalent, and a level may be missing low in the gap. Only the nearest neighbours are listed, so longer bonds may be left out. In such a compound of Nb and Pb, HSE06's gap may be too wide as well as too narrow, and the levels' depths err with it. The edges' error also passes into the formation energies of charged states, and of those with a shallow or localised carrier."], "on_the_method": {"known_error": "Twenty donors' levels were 0.15 eV from measured ones on average, but the seven deeper than 0.1 eV were 0.4 off and the worst 1.4; formation energies were 0.5 eV off for Schottky and Frenkel pairs, nearly all in halides, and a like calculation of neutral oxygen vacancies was 0.8 eV off."}}, "run_times": {"this_property": ["Our DFT code, r²SCAN single point (28 atoms, 24 k-points): 23 s on 4 vCPUs (AMD EPYC).", "Our DFT code, r²SCAN single point (28 atoms, 96 k-points): 22 s on 16 vCPUs (AMD EPYC).", "Our DFT code, HSE06 single point with band energies (28 atoms, 30 k-points, bands at 2 k-points): 3.6 min on 32 vCPUs (Intel Xeon).", "Our DFT code, r²SCAN single point with band energies (28 atoms, 50 k-points, bands at 4 k-points): 15 s on 16 vCPUs (AMD EPYC).", "Our DFT code, r²SCAN DFPT Γ-point phonons, permittivity and Born charges with their ground state (28 atoms, 36 k-points, further k-points of its own for the field's response): 2.9 min on 16 vCPUs (AMD EPYC).", "pydefect, finite-size charge corrections, 13 runs: 2 to 3 s each on 4 vCPUs (AMD EPYC), summing to 30 s.", "Its runs, timed or not, include those on the perfect crystal, and any on an element, but not those behind its hull of competing phases."]}}